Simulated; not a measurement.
{"material": "amorphous C₄₆Si₂₄H₁₉N₁₁ at 2.777 g/cm³", "family": "covalent amorphous films", "design": {"base": "C", "second": "Si", "second_percent": 24, "third": "H", "third_percent": 19, "fourth": "N", "fourth_percent": 11, "packing": 103}, "nominal_atomic_percent": {"C": 46.0, "H": 19.0, "N": 11.0, "Si": 24.0}, "method": "One cell of this glass, which learned potentials quenched from the melt and DFT then relaxed. One cell's values scatter about the glass's. Springs hindered gas molecules from forming while it was hot, and where there is Si they also hinder any O from bonding to C or H. The density is an input. So fast a quench leaves far more dangling bonds than a real film has, and the composition may really crystallise or unmix. VASP then calculated the cells in r²SCAN+rVV10 at one k-point, without spin. A cell counts as relaxed if no force is over 0.15 eV/Å. A learned potential proposes how the ions follow a strain or a field, and directions in which it slides are pinned. That can leave one cell's modulus a fifth too high. The moduli are Voigt's averages, an upper bound. Neighbours are counted within 0.4 Å of the sum of their covalent radii but not across four-membered rings, and their means are over the atoms other than hydrogen. The mean bond length averages each kind of bond's median, and leaves out bonds to hydrogen. The formation energy is from the elements' crystals and molecules, whose runs had their own cutoff and k-meshes, with no correction. The electrons' responses are plain r²SCAN's. The spectrum is of independent electrons on a finer mesh, with the empty bands raised by HSE06's shift. The index is at 633 nm, from ε∞ in a finite field, with that spectrum's dispersion. A defect's absorption can pull a cell's index below √ε∞.", "check_against_measurements": {"summary": "Against measurements on deposited films, at their measured densities, this method's mean error, and its root-mean-square error in a change, were: Young's modulus 15% high and 31% (9 cases, and 4 with no value); index 31% high and 76% (10 cases, and 7 with no value); dielectric constant κ 4% low and 23% (13 cases, and 1 with no value). Over amorphous materials of all sorts, they were 1% high and 2% for 50 bond lengths, and 1% high and 13% for 53 coordination numbers. The index did no better than predicting no change. No formation energy or thermal conductivity was compared.", "properties": {"Young's modulus": {"bar": "missed, with an error in a change of 31%, against a bar of 22% and 143% for predicting no change", "least_change_taken_as_resolved": "37%"}, "dielectric constant κ": {"bar": "missed, with an error in a change of 23%, against a bar of 15% and 40% for predicting no change", "least_change_taken_as_resolved": "27%"}, "mean bond length": {"bar": "missed, with an error in a change of 2.7% among films, against a bar of 2% and 22% for predicting no change", "least_change_taken_as_resolved": "4%"}, "mean coordination number": {"bar": "missed, with an error in a change of 13% (15% among films), against a bar of 10% and 69% for predicting no change", "least_change_taken_as_resolved": "17%"}}, "failed": {"refractive index": "an error in a change of 76%, against a bar of 3.5% and 18% for predicting no change"}}, "atoms_in_the_cell": {"C": 52, "H": 21, "N": 13, "Si": 27}, "density_g_per_cm3": 2.777, "youngs_modulus_gpa": 261.463, "mean_coordination": 3.641, "mean_bond_length_angstrom": 1.703, "formation_energy_ev_per_atom": 0.039, "pressure_gpa": 12.735, "bulk_modulus_gpa": 192.957, "shear_modulus_gpa": 102.602, "failures": [], "structure_from_the_learned_potential": {"cubic_cell_side_angstrom": 9.825, "positions_angstrom": {"C": [[5.212, 8.06, 5.193], [2.761, 9.379, 4.784], [4.649, 3.762, 1.124], [2.355, 5.925, 5.503], [9.067, 1.379, 6.859], [4.951, 4.648, 6.199], [9.482, 0.696, 5.579], [6.602, 1.856, 5.229], [6.447, 0.124, 2.223], [8.896, 7.75, 8.107], [1.449, 8.114, 3.002], [1.051, 8.276, 9.5], [5.608, 5.096, 5.11], [7.375, 6.105, 6.58], [8.348, 0.39, 9.554], [7.692, 5.924, 4.188], [8.413, 8.643, 2.27], [0.174, 1.444, 3.271], [7.095, 8.741, 1.657], [3.531, 4.312, 6.195], [6.56, 8.001, 0.486], [2.724, 5.145, 2.567], [6.746, 5.56, 7.641], [1.397, 8.646, 7.053], [1.832, 2.287, 0.824], [2.82, 4.681, 4.913], [5.449, 4.912, 7.548], [7.408, 5.441, 8.869], [1.268, 9.489, 0.62], [4.975, 5.097, 3.8], [0.134, 4.696, 1.964], [6.921, 5.696, 5.286], [8.651, 6.919, 6.787], [9.273, 1.696, 2.029], [1.278, 4.958, 2.92], [7.852, 5.859, 1.753], [5.349, 2.629, 1.292], [5.143, 1.836, 4.551], [0.401, 8.699, 8.162], [9.281, 6.043, 1.503], [5.761, 5.331, 2.723], [8.98, 6.649, 4.371], [3.556, 4.92, 3.653], [2.826, 5.677, 6.829], [7.78, 2.087, 4.248], [5.196, 5.197, 1.331], [7.165, 5.652, 2.909], [9.138, 1.332, 4.394], [8.814, 7.695, 5.475], [1.675, 8.673, 4.246], [1.524, 0.987, 9.666], [6.795, 2.742, 1.245]], "H": [[1.924, 7.69, 7.009], [6.522, 2.848, 5.697], [6.122, 7.521, 4.982], [4.367, 7.455, 4.891], [8.021, 3.163, 4.245], [2.012, 6.82, 5.015], [6.21, 9.704, 3.267], [9.496, 6.213, 6.734], [8.807, 4.118, 7.072], [5.217, 8.927, 4.542], [1.05, 5.884, 3.442], [7.915, 8.282, 5.286], [9.71, 5.943, 4.788], [2.408, 0.847, 9.054], [9.188, 4.355, 2.671], [5.412, 4.044, 8.202], [8.369, 9.227, 3.201], [2.03, 7.864, 9.243], [7.149, 3.77, 1.285], [5.229, 2.596, 3.767], [4.536, 2.368, 5.284]], "N": [[6.75, 9.326, 7.326], [1.369, 3.53, 7.681], [3.603, 7.644, 0.931], [4.256, 0.322, 7.059], [0.357, 5.499, 8.859], [6.448, 2.005, 8.174], [3.073, 5.23, 9.37], [8.972, 3.055, 9.406], [2.046, 1.672, 6.357], [3.781, 2.573, 8.536], [4.656, 7.663, 8.2], [4.752, 0.211, 9.669], [3.721, 0.09, 2.292]], "Si": [[2.859, 2.886, 7.169], [3.676, 0.766, 3.872], [6.676, 6.048, 0.473], [0.152, 3.065, 0.986], [1.745, 5.07, 8.183], [9.617, 6.869, 9.625], [4.836, 8.338, 9.772], [8.846, 4.488, 8.505], [9.801, 0.68, 8.457], [0.403, 8.853, 5.531], [4.868, 1.287, 8.361], [0.54, 2.654, 6.372], [9.38, 0.067, 1.22], [5.219, 8.72, 6.894], [4.942, 0.815, 1.41], [7.557, 2.055, 9.508], [3.529, 5.959, 1.143], [9.626, 7.343, 2.756], [1.289, 3.703, 4.337], [7.204, 1.139, 6.851], [2.645, 0.097, 6.471], [7.551, 8.774, 8.766], [7.519, 1.67, 2.485], [4.108, 6.081, 8.047], [2.552, 8.768, 1.749], [1.943, 1.961, 2.95], [3.212, 3.352, 0.132]]}}, "structure_relaxed_by_dft": {"cubic_cell_side_angstrom": 9.825, "positions_angstrom": {"C": [[5.28, 8.071, 5.168], [2.81, 9.311, 4.805], [4.658, 3.799, 1.11], [2.335, 5.876, 5.492], [9.054, 1.382, 6.867], [4.942, 4.654, 6.192], [9.476, 0.698, 5.555], [6.598, 1.881, 5.235], [6.451, 0.144, 2.223], [8.9, 7.736, 8.117], [1.47, 8.092, 2.995], [1.069, 8.289, 9.49], [5.593, 5.122, 5.107], [7.386, 6.088, 6.578], [8.346, 0.393, 9.56], [7.699, 5.907, 4.188], [8.417, 8.65, 2.278], [0.217, 1.543, 3.278], [7.115, 8.776, 1.649], [3.543, 4.276, 6.183], [6.581, 8.023, 0.478], [2.674, 5.131, 2.581], [6.746, 5.531, 7.627], [1.394, 8.623, 7.059], [1.839, 2.298, 0.841], [2.807, 4.636, 4.917], [5.463, 4.873, 7.534], [7.393, 5.411, 8.863], [1.278, 9.495, 0.621], [4.952, 5.13, 3.802], [0.086, 4.691, 1.961], [6.93, 5.684, 5.281], [8.662, 6.909, 6.796], [9.281, 1.686, 2.024], [1.22, 4.944, 2.94], [7.818, 5.851, 1.744], [5.353, 2.664, 1.287], [5.148, 1.848, 4.543], [0.406, 8.72, 8.172], [9.254, 6.05, 1.505], [5.744, 5.351, 2.727], [8.973, 6.667, 4.38], [3.522, 4.925, 3.66], [2.824, 5.674, 6.828], [7.791, 2.132, 4.273], [5.18, 5.221, 1.324], [7.148, 5.662, 2.907], [9.165, 1.411, 4.417], [8.797, 7.707, 5.494], [1.7, 8.627, 4.255], [1.534, 1.01, 9.696], [6.799, 2.757, 1.266]], "H": [[1.893, 7.647, 7.012], [6.507, 2.867, 5.728], [6.206, 7.557, 4.953], [4.428, 7.496, 4.818], [7.978, 3.221, 4.233], [1.936, 6.758, 5.016], [6.245, 9.697, 3.268], [9.523, 6.22, 6.747], [8.812, 4.127, 7.054], [5.294, 8.996, 4.591], [1.002, 5.875, 3.454], [7.893, 8.295, 5.321], [9.728, 5.973, 4.781], [2.41, 0.864, 9.067], [9.124, 4.332, 2.645], [5.439, 3.989, 8.163], [8.402, 9.25, 3.205], [2.042, 7.859, 9.231], [7.166, 3.786, 1.271], [5.222, 2.593, 3.73], [4.513, 2.397, 5.252]], "N": [[6.764, 9.324, 7.336], [1.361, 3.538, 7.638], [3.608, 7.65, 0.949], [4.273, 0.304, 7.056], [0.371, 5.472, 8.904], [6.439, 1.993, 8.184], [3.07, 5.207, 9.372], [8.971, 3.036, 9.386], [2.031, 1.62, 6.4], [3.769, 2.565, 8.536], [4.678, 7.645, 8.204], [4.735, 0.211, 9.678], [3.71, 0.122, 2.295]], "Si": [[2.852, 2.86, 7.161], [3.675, 0.738, 3.906], [6.651, 6.055, 0.45], [0.145, 3.068, 0.969], [1.738, 5.073, 8.17], [9.626, 6.865, 9.633], [4.839, 8.336, 9.773], [8.839, 4.485, 8.495], [9.803, 0.709, 8.462], [0.409, 8.85, 5.522], [4.856, 1.274, 8.359], [0.542, 2.608, 6.379], [9.384, 0.067, 1.21], [5.243, 8.697, 6.885], [4.935, 0.836, 1.41], [7.548, 2.049, 9.517], [3.501, 5.961, 1.164], [9.636, 7.339, 2.765], [1.237, 3.673, 4.361], [7.204, 1.137, 6.855], [2.65, 0.047, 6.48], [7.567, 8.773, 8.77], [7.538, 1.692, 2.504], [4.128, 6.049, 8.04], [2.555, 8.788, 1.754], [1.976, 1.984, 2.943], [3.215, 3.363, 0.132]]}}, "run_times": ["melt and quenches on learned NEPs in LAMMPS, and an anneal on PET-MAD-S 1.6, 6 runs (113 to 115 atoms): 5,110 to 6,494 s each on 4 vCPUs (AMD EPYC).", "r²SCAN+rVV10 relaxation in VASP, 6 runs (113 to 115 atoms): 388 to 575 s each on 16 vCPUs (AMD EPYC, Intel Xeon).", "r²SCAN response to a field in VASP, with no result: 34 s on 16 vCPUs (Intel Xeon).", "r²SCAN+rVV10 elastic constants in VASP, 6 runs (113 to 115 atoms): 548 to 1,238 s each on 16 vCPUs (AMD EPYC, Intel Xeon).", "HSE06 levels in VASP, 4 runs (113 to 115 atoms): 69 to 117 s each on 16 vCPUs (AMD EPYC).", "r²SCAN optical spectrum in VASP, 4 runs (113 to 115 atoms): 324 to 503 s each on 16 vCPUs (AMD EPYC, Intel Xeon).", "r²SCAN response to a field in VASP, 3 runs (113 to 115 atoms): 744 to 1,915 s each on 16 vCPUs (AMD EPYC, Intel Xeon).", "r²SCAN+rVV10 force constants in VASP, 3 runs (113 to 115 atoms): 326 to 671 s each on 16 vCPUs (AMD EPYC, Intel Xeon)."]}